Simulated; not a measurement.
{"formula": "BaMgIrIn2", "space_group": "P4/mmm", "property": "Bader charges", "method": {"name": "r²SCAN, with Bader's analysis of the density", "program": "our DFT code", "known_error": "In our tests on over 100 crystals, our DFT code's and VASP's mean charges of an element differed by 0.01 e in the median, and by about 0.3 e at most, in perchlorates, where our DFT code's match a calculation with all the electrons."}, "notes": ["A Bader charge is not an oxidation state: in a salt it's usually smaller, and in an alloy it also counts how the atoms share the space.", "Our own script averages the atoms' charges, and gives any maximum of the density on a bond between two like atoms of a non-metal or metalloid to those atoms.", "Electrons between the atoms, as in an electride, count as an atom's unless the density has a maximum there.", "The values leave out spin–orbit coupling."], "caution": "The crystal's structure or ground state is in some doubt; see the notes after the results.", "values": {"mean_charges_e": {"Ba": 1.07, "Mg": 1.36, "Ir": -2.36, "In": -0.04}, "mean_basin_volumes_Å3": {"Ba": 31.0, "Mg": 10.1, "Ir": 37.8, "In": 29.3}}, "structure": {"cell": {"a": 5.188, "c": 5.111}, "sites": [["Ba", "1a", 0, 0, 0], ["Mg", "1c", 0.5, 0.5, 0], ["Ir", "1d", 0.5, 0.5, 0.5], ["In", "2e", 0, 0.5, 0.5]], "relaxed_in": "r²SCAN", "starting_structure": "a calculated one from the Alexandria database"}, "ground_state": {"method": "r²SCAN", "program": "our DFT code", "energy_above_hull_meV_per_atom": 93, "magnetic_order": "ferromagnetic"}, "notes_on_the_results": {"notes": ["The remaining notes are on the crystal's structure and ground state.", "DFT often gives a metal weak moments that the real one lacks, so this one's may not be real."]}, "run_times": {"this_property": ["Our DFT code, r²SCAN single point with Bader charges (5 atoms, 640 k-points, spin-polarised): 72 s on 4 vCPUs (Intel Xeon)."]}}